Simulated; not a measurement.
{"formula": "Nb0.25Ta0.75FeP", "space_group": "Pnma", "property": "random alloy", "of": {"alloy": "Nb1-xTaxFeP", "x": 0.75}, "method": {"name": "r²SCAN on a special quasirandom cell of 60 atoms, at 0 K and without the entropy of mixing", "program": "The DFT code, and icet 4.0 for the arrangement", "known_error": "We have no test on such alloys, and in our tests on eight alloys of two metals, the mixing energy missed the measured or fitted one by 17 meV per atom on average, and by 48 in Cu–Au."}, "notes": ["Neither end member was found to have moments, and the cell was calculated without spin.", "r²SCAN puts the magnetic metals Cr, Fe and Co too low in energy beside many of their compounds, so one that has been made can seem unstable, most of all where that element is among its competing phases. In our tests, the formation energies of CoSb, Co₂P, Zr₂Co, HfCo₂, FeGe, FeSi and Cr₃Si lay about 0.1 to 0.2 eV per atom above measured ones, but those of Pt's alloys with Cr or Fe (CrPt₃, FePt, FePt₃ and Fe₃Pt) lay about as far below."], "structure": {"cell": {"a": 6.09, "b": 3.57, "c": 6.88}, "sites": [[{"Nb": 0.25, "Ta": 0.75}, "4c", 0.0205, 0.25, 0.177], ["Fe", "4c", 0.141, 0.25, 0.5634], ["P", "4c", 0.2783, 0.25, 0.882]], "relaxed_in": "r²SCAN", "starting_structure": "one between the relaxed NbFeP and TaFeP, both begun in the structure of NbFeP, which is a calculated one from the Materials Project"}, "values": {"mixing_energy_meV_per_atom": -0.6, "interaction_parameter_eV_per_shared_site": -0.009, "formation_energy_eV_per_atom": -0.747, "density_g_per_cm3": 10.91, "volume_Å3_per_atom": 12.47, "volume_above_vegards_law_percent": 0.0}, "ground_state": {"method": "r²SCAN", "program": "dft", "energy_above_hull_meV_per_atom": 0}, "notes_on_the_results": {"notes": ["The mixing energy takes the end members on the cell's own k-points, and would be −0.5 meV per atom with them on their usual meshes. In our tests on small cells of metals, the k-points left errors of up to 4 meV per atom in the mixing energy.", "The structure is the supercell's average, in NbFeP's symmetry, and the atoms lie up to 0.01 Å from its sites. A learned potential took the relaxation's first steps, and DFT finished it.", "The formation energy is relative to bcc Nb, bcc Ta, ferromagnetic bcc Fe and black P (measured enthalpies usually start from red P or else from white P, which lies higher)."]}, "run_times": {"this_property": ["r²SCAN single point, 14 runs (12 atoms): from 9 s (224 k-points, light settings) to 34 s (224 k-points, spin-polarised, light settings) on 4 vCPUs (AMD EPYC), summing to 4.8 min.", "r²SCAN single point, 8 runs (spin-polarised, light settings): from 8 s (12 atoms, 200 k-points) to 25 s (24 atoms, 120 k-points) on 16 vCPUs (AMD EPYC), summing to 2.4 min.", "r²SCAN relaxation, 5 runs (12 atoms): from 12 s (240 k-points, 7 steps) to 65 s (224 k-points, spin-polarised, 10 steps) on 16 vCPUs (AMD EPYC), summing to 3.1 min.", "r²SCAN single point with band energies, 2 runs (12 atoms, 320 k-points): 11 s (bands at 256 k-points) and 22 s (bands at 813 k-points) on 16 vCPUs (AMD EPYC).", "r²SCAN single point with band energies, 2 runs (12 atoms, 320 k-points): 15 s (bands at 17 k-points) and 16 s (bands at 27 k-points) on 4 vCPUs (AMD EPYC).", "The learned potential PET-OMat, first guess at the structure, which DFT may not use (12 atoms): 9 s on 4 vCPUs (AMD EPYC).", "r²SCAN single point, 13 runs (12 atoms): from 9 s (224 k-points, light settings) to 37 s (224 k-points, spin-polarised, light settings) on 4 vCPUs (AMD EPYC), summing to 4.5 min.", "r²SCAN single point, 11 runs: from 10 s (12 atoms, 224 k-points, spin-polarised, light settings) to 3.6 min (60 atoms, 150 k-points) on 16 vCPUs (AMD EPYC), summing to 6.9 min.", "r²SCAN relaxation, 8 runs: from 11 s (12 atoms, 270 k-points, 6 steps) to 3.4 min (60 atoms, 60 k-points, 5 steps) on 16 vCPUs (AMD EPYC), summing to 6.5 min.", "r²SCAN single point with band energies, 2 runs (12 atoms, 320 k-points): 11 s (bands at 256 k-points) and 21 s (bands at 815 k-points) on 16 vCPUs (AMD EPYC).", "r²SCAN single point with band energies, 2 runs (12 atoms, 320 k-points): 16 s (bands at 22 k-points) and 18 s (bands at 15 k-points) on 4 vCPUs (AMD EPYC).", "The learned potential PET-MAD, relaxations of the shaken end members, with the choice of their supercell, 2 runs: 30 s (60 atoms) and 49 s (120 atoms) on 4 vCPUs (AMD EPYC).", "HSE06 single point with band energies, 2 runs (12 atoms, 108 k-points, bands at 6 k-points): 33 to 35 s each on 16 vCPUs (AMD EPYC).", "icet and the learned potential PET-MAD, search for a special quasirandom structure, and its relaxation to start DFT from (60 atoms): 24 s on 4 vCPUs (AMD EPYC).", "Together these used 6.4 vCPU-hours.", "Its runs, timed or not, include those on its pure end members."]}}